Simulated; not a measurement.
{"material": "amorphous La₀.₆Mg₀.₄O₁.₃ on GaN", "family": "amorphous insulators on GaN and silicon carbide", "design": {"channel": "GaN", "host": "La", "guest": "Mg", "share": 0.4, "nitrogen": 0}, "what": "one periodic stack of amorphous La₀.₆Mg₀.₄O₁.₃ and GaN(0001), with two interfaces", "formula": "Ga120La28Mg19H18N120O70", "method": "Quenched from the melt with the learned potential PET-MAD, and partly relaxed in r²SCAN with the channel's inner planes held. The barriers use this stack's line-up, HSE06 edges for the channel, and dielectric-dependent PBE0 edges for the vibrating glass. The channel is two mirrored halves, whose backs are capped with hydrogen and face each other across a gap.", "check_against_measurements": {"summary": "Barriers for holes were compared with 18 photoemission values from three groups, mostly of simple oxides on GaN. A change of insulator within one group's values was 0.63 eV off, against 1.03 eV for predicting no change, but among the metal oxides alone it was hardly better than predicting no change. Barriers for electrons failed the same check (1.6 eV off, no better than no change), and oxynitrides, the interface's own dipole and the other properties are unchecked.", "properties": {"barrier for holes": {"bar": "missed, with an error in a change of 0.63 eV, where 0.5 was allowed and predicting no change gives 1.03", "least_change_taken_as_resolved": "0.65 eV"}}, "failed": {"barrier for electrons": "an error in a change of 1.63 eV, against a bar of 0.50 and 1.60 for predicting no change"}}, "known_limit": "Against 12 measured cases on GaN and SiC, ten of this method's conduction edges were within about 0.8 eV, as often high as low. MgO's was about 3 eV too low, and that of an oxide of Al and Ti 1.5 eV too high. So a change in the barrier for electrons between insulators was no better than predicting none.", "caveats": ["By our own rule, a cell is partly crystallised if its cations' strongest Bragg peak is over half a perfect crystal's. Glassy ones have 0.15 to 0.4 of it, and some lie between.", "The hybrid's gaps of these glasses can miss those of real films by about 2 eV either way. Silica's is 9.9 eV against a measured 8.9 (Afanas'ev and Stesmans, 2000), and MgO's barriers on GaN are 2.3 eV for holes and 0.1 for electrons, against a measured 1.2 and 2.8 (Supardan and colleagues, 2019)."], "against_photoemission": "This very pair wasn't compared. In the check's La₂O₃ on GaN, the barrier for holes is 0.97 eV below one group's measured value. This design may miss by another amount.", "quench_ps": 13.8, "partly_crystallised": false, "strongest_bragg_peak_of_the_cations": 0.191, "barriers_ev": {"electrons": 1.09, "holes": 1.074}, "r2scan_gap_at_one_k_point_ev": 2.368, "largest_force_left_ev_angstrom": 0.087, "structure_from_learned_potential": {"lattice_angstrom": [[9.567, 5.524, 0.0], [-9.567, 5.524, 0.0], [0.0, 0.0, 48.114]], "sites_fractional": [["Ga", 0.0066, 0.4951, 0.5867], ["Ga", 0.1625, 0.8265, 0.5825], ["Ga", 0.9934, 0.0014, 0.5836], ["Ga", 0.1786, 0.3315, 0.5847], ["Ga", 0.337, 0.6605, 0.583], ["Ga", 0.3312, 0.1588, 0.5837], ["Ga", 0.5039, 0.4969, 0.5839], ["Ga", 0.6647, 0.8336, 0.5836], ["Ga", 0.4887, 0.9868, 0.5817], ["Ga", 0.658, 0.32, 0.5851], ["Ga", 0.8328, 0.6642, 0.5758], ["Ga", 0.8323, 0.1634, 0.5814], ["N", 0.1667, 0.661, 0.5708], ["N", 0.3263, 0.9934, 0.5688], ["N", 0.1654, 0.1607, 0.5701], ["N", 0.3385, 0.4959, 0.5695], ["N", 0.4987, 0.8265, 0.5686], ["N", 0.4978, 0.3275, 0.5705], ["N", 0.6667, 0.6657, 0.5695], ["N", 0.8299, 0.9962, 0.5689], ["N", 0.661, 0.159, 0.5699], ["N", 0.8332, 0.4938, 0.5728], ["N", 0.998, 0.8338, 0.5695], ["N", 0.0063, 0.3317, 0.5711], ["Ga", 0.1669, 0.6656, 0.5297], ["Ga", 0.3327, 0.9999, 0.5288], ["Ga", 0.1668, 0.1665, 0.5296], ["Ga", 0.3336, 0.4991, 0.5293], ["Ga", 0.4998, 0.8324, 0.5287], ["Ga", 0.4994, 0.3324, 0.5297], ["Ga", 0.6644, 0.6668, 0.5284], ["Ga", 0.8329, 0.9992, 0.5288], ["Ga", 0.6656, 0.1654, 0.5293], ["Ga", 0.8336, 0.4967, 0.5293], ["Ga", 0.0018, 0.8358, 0.5284], ["Ga", 0.002, 0.3336, 0.53], ["N", 0.0, 0.5, 0.5159], ["N", 0.1667, 0.8333, 0.5159], ["N", 0.0, 0.0, 0.5159], ["N", 0.1667, 0.3333, 0.5159], ["N", 0.3333, 0.6667, 0.5159], ["N", 0.3333, 0.1667, 0.5159], ["N", 0.5, 0.5, 0.5159], ["N", 0.6667, 0.8333, 0.5159], ["N", 0.5, 0.0, 0.5159], ["N", 0.6667, 0.3333, 0.5159], ["N", 0.8333, 0.6667, 0.5159], ["N", 0.8333, 0.1667, 0.5159], ["Ga", 0.0, 0.5, 0.4752], ["Ga", 0.1667, 0.8333, 0.4752], ["Ga", 0.0, 0.0, 0.4752], ["Ga", 0.1667, 0.3333, 0.4752], ["Ga", 0.3333, 0.6667, 0.4752], ["Ga", 0.3333, 0.1667, 0.4752], ["Ga", 0.5, 0.5, 0.4752], ["Ga", 0.6667, 0.8333, 0.4752], ["Ga", 0.5, 0.0, 0.4752], ["Ga", 0.6667, 0.3333, 0.4752], ["Ga", 0.8333, 0.6667, 0.4752], ["Ga", 0.8333, 0.1667, 0.4752], ["N", 0.1667, 0.6667, 0.4619], ["N", 0.3333, 1.0, 0.4619], ["N", 0.1667, 0.1667, 0.4619], ["N", 0.3333, 0.5, 0.4619], ["N", 0.5, 0.8333, 0.4619], ["N", 0.5, 0.3333, 0.4619], ["N", 0.6667, 0.6667, 0.4619], ["N", 0.8333, 1.0, 0.4619], ["N", 0.6667, 0.1667, 0.4619], ["N", 0.8333, 0.5, 0.4619], ["N", 0.0, 0.8333, 0.4619], ["N", 1.0, 0.3333, 0.4619], ["Ga", 0.1667, 0.6667, 0.4212], ["Ga", 0.3333, 1.0, 0.4212], ["Ga", 0.1667, 0.1667, 0.4212], ["Ga", 0.3333, 0.5, 0.4212], ["Ga", 0.5, 0.8333, 0.4212], ["Ga", 0.5, 0.3333, 0.4212], ["Ga", 0.6667, 0.6667, 0.4212], ["Ga", 0.8333, 1.0, 0.4212], ["Ga", 0.6667, 0.1667, 0.4212], ["Ga", 0.8333, 0.5, 0.4212], ["Ga", 0.0, 0.8333, 0.4212], ["Ga", 1.0, 0.3333, 0.4212], ["N", 0.0, 0.5, 0.4079], ["N", 0.1667, 0.8333, 0.4079], ["N", 0.0, 0.0, 0.4079], ["N", 0.1667, 0.3333, 0.4079], ["N", 0.3333, 0.6667, 0.4079], ["N", 0.3333, 0.1667, 0.4079], ["N", 0.5, 0.5, 0.4079], ["N", 0.6667, 0.8333, 0.4079], ["N", 0.5, 0.0, 0.4079], ["N", 0.6667, 0.3333, 0.4079], ["N", 0.8333, 0.6667, 0.4079], ["N", 0.8333, 0.1667, 0.4079], ["Ga", 0.0, 0.5, 0.3672], ["Ga", 0.1667, 0.8333, 0.3672], ["Ga", 0.0, 0.0, 0.3672], ["Ga", 0.1667, 0.3333, 0.3672], ["Ga", 0.3333, 0.6667, 0.3672], ["Ga", 0.3333, 0.1667, 0.3672], ["Ga", 0.5, 0.5, 0.3672], ["Ga", 0.6667, 0.8333, 0.3672], ["Ga", 0.5, 0.0, 0.3672], ["Ga", 0.6667, 0.3333, 0.3672], ["Ga", 0.8333, 0.6667, 0.3672], ["Ga", 0.8333, 0.1667, 0.3672], ["N", 0.1667, 0.6667, 0.3539], ["N", 0.3333, 1.0, 0.3539], ["N", 0.1667, 0.1667, 0.3539], ["N", 0.3333, 0.5, 0.3539], ["N", 0.5, 0.8333, 0.3539], ["N", 0.5, 0.3333, 0.3539], ["N", 0.6667, 0.6667, 0.3539], ["N", 0.8333, 1.0, 0.3539], ["N", 0.6667, 0.1667, 0.3539], ["N", 0.8333, 0.5, 0.3539], ["N", 0.0, 0.8333, 0.3539], ["N", 1.0, 0.3333, 0.3539], ["H", 0.3333, 1.0, 0.3327], ["H", 0.1667, 0.1667, 0.3327], ["H", 0.3333, 0.5, 0.3327], ["H", 0.5, 0.8333, 0.3327], ["H", 0.6667, 0.6667, 0.3327], ["H", 0.6667, 0.1667, 0.3327], ["H", 0.8333, 0.5, 0.3327], ["H", 0.0, 0.8333, 0.3327], ["H", 1.0, 0.3333, 0.3327], ["Ga", 0.0011, 0.5, 0.9978], ["Ga", 0.1718, 0.835, 0.0017], ["Ga", 0.0056, 0.0025, 0.9976], ["Ga", 0.1663, 0.3326, 0.0028], ["Ga", 0.3301, 0.6641, 0.0017], ["Ga", 0.3346, 0.1682, 0.9983], ["Ga", 0.4989, 0.5035, 0.0004], ["Ga", 0.6754, 0.8419, 0.9995], ["Ga", 0.5037, 0.0046, 0.9984], ["Ga", 0.6677, 0.3339, 0.9984], ["Ga", 0.8378, 0.6696, 0.0079], ["Ga", 0.8361, 0.1684, 0.9991], ["N", 0.1636, 0.6639, 0.0141], ["N", 0.3379, 0.0046, 0.0132], ["N", 0.1687, 0.1642, 0.0133], ["N", 0.3349, 0.5002, 0.0148], ["N", 0.5033, 0.8354, 0.0123], ["N", 0.501, 0.3364, 0.0124], ["N", 0.6693, 0.6703, 0.0132], ["N", 0.8406, 0.0035, 0.0129], ["N", 0.6704, 0.1707, 0.013], ["N", 0.8353, 0.5004, 0.0127], ["N", 0.0037, 0.8365, 0.014], ["N", 0.999, 0.3362, 0.0136], ["Ga", 0.1657, 0.6655, 0.0542], ["Ga", 0.3352, 0.0017, 0.0537], ["Ga", 0.1672, 0.1655, 0.0538], ["Ga", 0.3335, 0.5, 0.0548], ["Ga", 0.5005, 0.8345, 0.0534], ["Ga", 0.4998, 0.333, 0.0533], ["Ga", 0.665, 0.6672, 0.0548], ["Ga", 0.835, 0.0011, 0.0535], ["Ga", 0.6672, 0.1668, 0.0534], ["Ga", 0.8337, 0.4974, 0.0544], ["Ga", 0.0026, 0.8364, 0.0549], ["Ga", 0.9992, 0.3336, 0.0539], ["N", 0.0, 0.5, 0.0673], ["N", 0.1667, 0.8333, 0.0673], ["N", 0.0, 0.0, 0.0673], ["N", 0.1667, 0.3333, 0.0673], ["N", 0.3333, 0.6667, 0.0673], ["N", 0.3333, 0.1667, 0.0673], ["N", 0.5, 0.5, 0.0673], ["N", 0.6667, 0.8333, 0.0673], ["N", 0.5, 0.0, 0.0673], ["N", 0.6667, 0.3333, 0.0673], ["N", 0.8333, 0.6667, 0.0673], ["N", 0.8333, 0.1667, 0.0673], ["Ga", 0.0, 0.5, 0.108], ["Ga", 0.1667, 0.8333, 0.108], ["Ga", 0.0, 0.0, 0.108], ["Ga", 0.1667, 0.3333, 0.108], ["Ga", 0.3333, 0.6667, 0.108], ["Ga", 0.3333, 0.1667, 0.108], ["Ga", 0.5, 0.5, 0.108], ["Ga", 0.6667, 0.8333, 0.108], ["Ga", 0.5, 0.0, 0.108], ["Ga", 0.6667, 0.3333, 0.108], ["Ga", 0.8333, 0.6667, 0.108], ["Ga", 0.8333, 0.1667, 0.108], ["N", 0.1667, 0.6667, 0.1213], ["N", 0.3333, 1.0, 0.1213], ["N", 0.1667, 0.1667, 0.1213], ["N", 0.3333, 0.5, 0.1213], ["N", 0.5, 0.8333, 0.1213], ["N", 0.5, 0.3333, 0.1213], ["N", 0.6667, 0.6667, 0.1213], ["N", 0.8333, 1.0, 0.1213], ["N", 0.6667, 0.1667, 0.1213], ["N", 0.8333, 0.5, 0.1213], ["N", 0.0, 0.8333, 0.1213], ["N", 1.0, 0.3333, 0.1213], ["Ga", 0.1667, 0.6667, 0.1619], ["Ga", 0.3333, 1.0, 0.1619], ["Ga", 0.1667, 0.1667, 0.1619], ["Ga", 0.3333, 0.5, 0.1619], ["Ga", 0.5, 0.8333, 0.1619], ["Ga", 0.5, 0.3333, 0.1619], ["Ga", 0.6667, 0.6667, 0.1619], ["Ga", 0.8333, 1.0, 0.1619], ["Ga", 0.6667, 0.1667, 0.1619], ["Ga", 0.8333, 0.5, 0.1619], ["Ga", 0.0, 0.8333, 0.1619], ["Ga", 1.0, 0.3333, 0.1619], ["N", 0.0, 0.5, 0.1752], ["N", 0.1667, 0.8333, 0.1752], ["N", 0.0, 0.0, 0.1752], ["N", 0.1667, 0.3333, 0.1752], ["N", 0.3333, 0.6667, 0.1752], ["N", 0.3333, 0.1667, 0.1752], ["N", 0.5, 0.5, 0.1752], ["N", 0.6667, 0.8333, 0.1752], ["N", 0.5, 0.0, 0.1752], ["N", 0.6667, 0.3333, 0.1752], ["N", 0.8333, 0.6667, 0.1752], ["N", 0.8333, 0.1667, 0.1752], ["Ga", 0.0, 0.5, 0.2159], ["Ga", 0.1667, 0.8333, 0.2159], ["Ga", 0.0, 0.0, 0.2159], ["Ga", 0.1667, 0.3333, 0.2159], ["Ga", 0.3333, 0.6667, 0.2159], ["Ga", 0.3333, 0.1667, 0.2159], ["Ga", 0.5, 0.5, 0.2159], ["Ga", 0.6667, 0.8333, 0.2159], ["Ga", 0.5, 0.0, 0.2159], ["Ga", 0.6667, 0.3333, 0.2159], ["Ga", 0.8333, 0.6667, 0.2159], ["Ga", 0.8333, 0.1667, 0.2159], ["N", 0.1667, 0.6667, 0.2292], ["N", 0.3333, 1.0, 0.2292], ["N", 0.1667, 0.1667, 0.2292], ["N", 0.3333, 0.5, 0.2292], ["N", 0.5, 0.8333, 0.2292], ["N", 0.5, 0.3333, 0.2292], ["N", 0.6667, 0.6667, 0.2292], ["N", 0.8333, 1.0, 0.2292], ["N", 0.6667, 0.1667, 0.2292], ["N", 0.8333, 0.5, 0.2292], ["N", 0.0, 0.8333, 0.2292], ["N", 1.0, 0.3333, 0.2292], ["H", 0.3333, 1.0, 0.2504], ["H", 0.1667, 0.1667, 0.2504], ["H", 0.3333, 0.5, 0.2504], ["H", 0.5, 0.8333, 0.2504], ["H", 0.6667, 0.6667, 0.2504], ["H", 0.6667, 0.1667, 0.2504], ["H", 0.8333, 0.5, 0.2504], ["H", 0.0, 0.8333, 0.2504], ["H", 1.0, 0.3333, 0.2504], ["La", 0.6309, 0.0691, 0.6455], ["Mg", 0.5014, 0.9569, 0.7709], ["Mg", 0.5787, 0.0671, 0.8268], ["O", 0.693, 0.3382, 0.794], ["La", 0.4289, 0.2758, 0.872], ["O", 0.6249, 0.7607, 0.7355], ["Mg", 0.4744, 0.2506, 0.8034], ["La", 0.617, 0.6653, 0.8947], ["La", 0.0162, 0.2802, 0.646], ["Mg", 0.7168, 0.3907, 0.8338], ["O", 0.0154, 0.9747, 0.9602], ["O", 0.324, 0.81, 0.7551], ["O", 0.3201, 0.1367, 0.6224], ["O", 0.5344, 0.5106, 0.6219], ["O", 0.0013, 0.4983, 0.9582], ["O", 0.0564, 0.6968, 0.8041], ["Mg", 0.1421, 0.9835, 0.6308], ["O", 0.5481, 0.4111, 0.9119], ["O", 0.1831, 0.1243, 0.8925], ["O", 0.3173, 0.6468, 0.964], ["O", 0.8583, 0.9931, 0.9041], ["O", 0.9882, 0.0044, 0.6226], ["O", 0.3438, 0.6435, 0.6208], ["O", 0.0275, 0.3695, 0.7996], ["Mg", 0.5109, 0.6615, 0.6378], ["O", 0.2361, 0.4575, 0.741], ["La", 0.8103, 0.213, 0.7799], ["O", 0.7107, 0.768, 0.855], ["La", 0.811, 0.9982, 0.8441], ["O", 0.0083, 0.0037, 0.8223], ["O", 0.2897, 0.1626, 0.8307], ["O", 0.6243, 0.4186, 0.6781], ["O", 0.1219, 0.3608, 0.9108], ["La", 0.8109, 0.1118, 0.7098], ["La", 0.1824, 0.1992, 0.7321], ["O", 0.4406, 0.0499, 0.7981], ["La", 0.1932, 0.9428, 0.8008], ["O", 0.5243, 0.0331, 0.9609], ["La", 0.4095, 0.3258, 0.6506], ["O", 0.1776, 0.8269, 0.9644], ["Mg", 0.0078, 0.3301, 0.9456], ["La", 0.1891, 0.6012, 0.7848], ["O", 0.6237, 0.4607, 0.7359], ["La", 0.6955, 0.654, 0.6975], ["O", 0.2115, 0.3281, 0.6228], ["O", 0.1359, 0.7124, 0.91], ["O", 0.0459, 0.606, 0.7479], ["La", 0.8107, 0.4861, 0.6473], ["O", 0.8019, 0.6753, 0.9263], ["O", 0.8256, 0.339, 0.7386], ["La", 0.3112, 0.3551, 0.9342], ["La", 0.5423, 0.6119, 0.8255], ["La", 0.8195, 0.5365, 0.7655], ["O", 0.555, 0.4227, 0.831], ["La", 0.3579, 0.849, 0.8825], ["O", 0.345, 0.5215, 0.7982], ["La", 0.055, 0.4545, 0.7146], ["O", 0.06, 0.2527, 0.6956], ["O", 0.6596, 0.9759, 0.7991], ["O", 0.158, 0.3225, 0.9655], ["O", 0.0685, 0.2641, 0.8552], ["O", 0.1803, 0.6727, 0.694], ["La", 0.1301, 0.8134, 0.7266], ["O", 0.4464, 0.9446, 0.6184], ["La", 0.8315, 0.8677, 0.7639], ["La", 0.4522, 0.793, 0.7108], ["O", 0.348, 0.2057, 0.7023], ["O", 0.5691, 0.2132, 0.8506], ["La", 0.1762, 0.2696, 0.8092], ["O", 0.8474, 0.1677, 0.9613], ["Mg", 0.5112, 0.1878, 0.9419], ["O", 0.1166, 0.9748, 0.7567], ["O", 0.1828, 0.8723, 0.8538], ["O", 0.8159, 0.2899, 0.6764], ["Mg", 0.1752, 0.6695, 0.9474], ["O", 0.8817, 0.4996, 0.8581], ["O", 0.6833, 0.65, 0.7854], ["O", 0.3388, 0.175, 0.9588], ["O", 0.4497, 0.9353, 0.6781], ["O", 0.5059, 0.5355, 0.9616], ["O", 0.8306, 0.1569, 0.6193], ["Mg", 0.9834, 0.3806, 0.8407], ["Mg", 0.8504, 0.8737, 0.9383], ["Mg", 0.4955, 0.7095, 0.9504], ["O", 0.4916, 0.6456, 0.6787], ["Mg", 0.0329, 0.1731, 0.8934], ["O", 0.6436, 0.3014, 0.6233], ["La", 0.8972, 0.516, 0.9084], ["O", 0.4187, 0.0574, 0.908], ["O", 0.1639, 0.5687, 0.8509], ["La", 0.1813, 0.9621, 0.93], ["Mg", 0.6522, 0.5072, 0.9454], ["O", 0.1282, 0.8133, 0.6206], ["O", 0.7685, 0.9701, 0.6744], ["O", 0.3465, 0.2789, 0.7745], ["O", 0.6597, 0.832, 0.6215], ["La", 0.6837, 0.0364, 0.9289], ["La", 0.5812, 0.2614, 0.7141], ["O", 0.6039, 0.0443, 0.7365], ["Mg", 0.6964, 0.1865, 0.8725], ["O", 0.6655, 0.3551, 0.9607], ["La", 0.4664, 0.5171, 0.7567], ["O", 0.931, 0.1083, 0.7516], ["Mg", 0.8221, 0.8819, 0.6446], ["O", 0.797, 0.2103, 0.836], ["O", 0.0082, 0.4854, 0.6255], ["O", 0.4062, 0.4984, 0.8719], ["O", 0.8373, 0.7184, 0.6596], ["O", 0.7919, 0.2704, 0.9066], ["O", 0.6856, 0.8466, 0.9606], ["La", 0.2679, 0.7586, 0.6464], ["O", 0.5008, 0.7728, 0.9124], ["Mg", 0.1372, 0.0233, 0.8558], ["Mg", 0.2098, 0.4521, 0.874], ["Mg", 0.0603, 0.6695, 0.8448], ["O", 0.8888, 0.7392, 0.7328], ["O", 0.5888, 0.9785, 0.8634]]}, "structure_after_r2scan": {"lattice_angstrom": [[9.567, 5.524, 0.0], [-9.567, 5.524, 0.0], [0.0, 0.0, 48.114]], "sites_fractional": [["Ga", 0.0053, 0.496, 0.5873], ["Ga", 0.1631, 0.8293, 0.5828], ["Ga", 0.9944, 0.0032, 0.5833], ["Ga", 0.1749, 0.3323, 0.5857], ["Ga", 0.3366, 0.6618, 0.5832], ["Ga", 0.3329, 0.163, 0.5841], ["Ga", 0.502, 0.4974, 0.5841], ["Ga", 0.6647, 0.8342, 0.5834], ["Ga", 0.4884, 0.9879, 0.5818], ["Ga", 0.6589, 0.3224, 0.5847], ["Ga", 0.8321, 0.6652, 0.5759], ["Ga", 0.83, 0.1646, 0.5809], ["N", 0.1663, 0.663, 0.571], ["N", 0.3264, 0.9962, 0.569], ["N", 0.1663, 0.1638, 0.5703], ["N", 0.3359, 0.4959, 0.5698], ["N", 0.4985, 0.8278, 0.5686], ["N", 0.4984, 0.3298, 0.5703], ["N", 0.6655, 0.6656, 0.5693], ["N", 0.8302, 0.9974, 0.5688], ["N", 0.6589, 0.1597, 0.5693], ["N", 0.8334, 0.4953, 0.5722], ["N", 0.9979, 0.8348, 0.5695], ["N", 0.0048, 0.333, 0.571], ["Ga", 0.1668, 0.6658, 0.5301], ["Ga", 0.3327, 0.0003, 0.5291], ["Ga", 0.1672, 0.1673, 0.5299], ["Ga", 0.3332, 0.4989, 0.5296], ["Ga", 0.4997, 0.8326, 0.5289], ["Ga", 0.4993, 0.3327, 0.5298], ["Ga", 0.6642, 0.6666, 0.5286], ["Ga", 0.8329, 0.9993, 0.5289], ["Ga", 0.665, 0.1654, 0.5292], ["Ga", 0.8337, 0.4969, 0.5296], ["Ga", 0.0018, 0.8359, 0.5286], ["Ga", 0.0022, 0.3341, 0.5302], ["N", 0.0, 0.5, 0.5159], ["N", 0.1667, 0.8333, 0.5159], ["N", 0.0, 0.0, 0.5159], ["N", 0.1667, 0.3333, 0.5159], ["N", 0.3333, 0.6667, 0.5159], ["N", 0.3333, 0.1667, 0.5159], ["N", 0.5, 0.5, 0.5159], ["N", 0.6667, 0.8333, 0.5159], ["N", 0.5, 0.0, 0.5159], ["N", 0.6667, 0.3333, 0.5159], ["N", 0.8333, 0.6667, 0.5159], ["N", 0.8333, 0.1667, 0.5159], ["Ga", 0.0, 0.5, 0.4752], ["Ga", 0.1667, 0.8333, 0.4752], ["Ga", 0.0, 0.0, 0.4752], ["Ga", 0.1667, 0.3333, 0.4752], ["Ga", 0.3333, 0.6667, 0.4752], ["Ga", 0.3333, 0.1667, 0.4752], ["Ga", 0.5, 0.5, 0.4752], ["Ga", 0.6667, 0.8333, 0.4752], ["Ga", 0.5, 0.0, 0.4752], ["Ga", 0.6667, 0.3333, 0.4752], ["Ga", 0.8333, 0.6667, 0.4752], ["Ga", 0.8333, 0.1667, 0.4752], ["N", 0.1667, 0.6667, 0.4619], ["N", 0.3333, 1.0, 0.4619], ["N", 0.1667, 0.1667, 0.4619], ["N", 0.3333, 0.5, 0.4619], ["N", 0.5, 0.8333, 0.4619], ["N", 0.5, 0.3333, 0.4619], ["N", 0.6667, 0.6667, 0.4619], ["N", 0.8333, 1.0, 0.4619], ["N", 0.6667, 0.1667, 0.4619], ["N", 0.8333, 0.5, 0.4619], ["N", 0.0, 0.8333, 0.4619], ["N", 1.0, 0.3333, 0.4619], ["Ga", 0.1667, 0.6667, 0.4212], ["Ga", 0.3333, 1.0, 0.4212], ["Ga", 0.1667, 0.1667, 0.4212], ["Ga", 0.3333, 0.5, 0.4212], ["Ga", 0.5, 0.8333, 0.4212], ["Ga", 0.5, 0.3333, 0.4212], ["Ga", 0.6667, 0.6667, 0.4212], ["Ga", 0.8333, 1.0, 0.4212], ["Ga", 0.6667, 0.1667, 0.4212], ["Ga", 0.8333, 0.5, 0.4212], ["Ga", 0.0, 0.8333, 0.4212], ["Ga", 1.0, 0.3333, 0.4212], ["N", 0.0, 0.5, 0.4079], ["N", 0.1667, 0.8333, 0.4079], ["N", 0.0, 0.0, 0.4079], ["N", 0.1667, 0.3333, 0.4079], ["N", 0.3333, 0.6667, 0.4079], ["N", 0.3333, 0.1667, 0.4079], ["N", 0.5, 0.5, 0.4079], ["N", 0.6667, 0.8333, 0.4079], ["N", 0.5, 0.0, 0.4079], ["N", 0.6667, 0.3333, 0.4079], ["N", 0.8333, 0.6667, 0.4079], ["N", 0.8333, 0.1667, 0.4079], ["Ga", 0.0, 0.5, 0.3672], ["Ga", 0.1667, 0.8333, 0.3672], ["Ga", 0.0, 0.0, 0.3672], ["Ga", 0.1667, 0.3333, 0.3672], ["Ga", 0.3333, 0.6667, 0.3672], ["Ga", 0.3333, 0.1667, 0.3672], ["Ga", 0.5, 0.5, 0.3672], ["Ga", 0.6667, 0.8333, 0.3672], ["Ga", 0.5, 0.0, 0.3672], ["Ga", 0.6667, 0.3333, 0.3672], ["Ga", 0.8333, 0.6667, 0.3672], ["Ga", 0.8333, 0.1667, 0.3672], ["N", 0.1667, 0.6667, 0.3539], ["N", 0.3333, 1.0, 0.3539], ["N", 0.1667, 0.1667, 0.3539], ["N", 0.3333, 0.5, 0.3539], ["N", 0.5, 0.8333, 0.3539], ["N", 0.5, 0.3333, 0.3539], ["N", 0.6667, 0.6667, 0.3539], ["N", 0.8333, 1.0, 0.3539], ["N", 0.6667, 0.1667, 0.3539], ["N", 0.8333, 0.5, 0.3539], ["N", 0.0, 0.8333, 0.3539], ["N", 1.0, 0.3333, 0.3539], ["H", 0.3333, 1.0, 0.3327], ["H", 0.1667, 0.1667, 0.3327], ["H", 0.3333, 0.5, 0.3327], ["H", 0.5, 0.8333, 0.3327], ["H", 0.6667, 0.6667, 0.3327], ["H", 0.6667, 0.1667, 0.3327], ["H", 0.8333, 0.5, 0.3327], ["H", 0.0, 0.8333, 0.3327], ["H", 1.0, 0.3333, 0.3327], ["Ga", 0.0001, 0.502, 0.9981], ["Ga", 0.1708, 0.8374, 0.0014], ["Ga", 0.0044, 0.0042, 0.9974], ["Ga", 0.1661, 0.3342, 0.0027], ["Ga", 0.3289, 0.6659, 0.0016], ["Ga", 0.3333, 0.1697, 0.9979], ["Ga", 0.4976, 0.5048, 0.0002], ["Ga", 0.6747, 0.8437, 0.9995], ["Ga", 0.5029, 0.0065, 0.9984], ["Ga", 0.6666, 0.3354, 0.9983], ["Ga", 0.8374, 0.6712, 0.0076], ["Ga", 0.8349, 0.1697, 0.9991], ["N", 0.1629, 0.6663, 0.0141], ["N", 0.3372, 0.0065, 0.0131], ["N", 0.1679, 0.1657, 0.0133], ["N", 0.3342, 0.5022, 0.0147], ["N", 0.5027, 0.8371, 0.0123], ["N", 0.4997, 0.3376, 0.0123], ["N", 0.6686, 0.6716, 0.013], ["N", 0.8399, 0.0052, 0.013], ["N", 0.6698, 0.1724, 0.013], ["N", 0.8342, 0.5016, 0.0129], ["N", 0.003, 0.8385, 0.0139], ["N", 0.9988, 0.3377, 0.0136], ["Ga", 0.1656, 0.6659, 0.0541], ["Ga", 0.3351, 0.0021, 0.0535], ["Ga", 0.1672, 0.1657, 0.0536], ["Ga", 0.3334, 0.5002, 0.0546], ["Ga", 0.5005, 0.8347, 0.0533], ["Ga", 0.4994, 0.333, 0.0531], ["Ga", 0.6649, 0.6673, 0.0545], ["Ga", 0.835, 0.0014, 0.0534], ["Ga", 0.6671, 0.1672, 0.0533], ["Ga", 0.8335, 0.4976, 0.0542], ["Ga", 0.0025, 0.8365, 0.0547], ["Ga", 0.9991, 0.3337, 0.0538], ["N", 0.0, 0.5, 0.0673], ["N", 0.1667, 0.8333, 0.0673], ["N", 0.0, 0.0, 0.0673], ["N", 0.1667, 0.3333, 0.0673], ["N", 0.3333, 0.6667, 0.0673], ["N", 0.3333, 0.1667, 0.0673], ["N", 0.5, 0.5, 0.0673], ["N", 0.6667, 0.8333, 0.0673], ["N", 0.5, 0.0, 0.0673], ["N", 0.6667, 0.3333, 0.0673], ["N", 0.8333, 0.6667, 0.0673], ["N", 0.8333, 0.1667, 0.0673], ["Ga", 0.0, 0.5, 0.108], ["Ga", 0.1667, 0.8333, 0.108], ["Ga", 0.0, 0.0, 0.108], ["Ga", 0.1667, 0.3333, 0.108], ["Ga", 0.3333, 0.6667, 0.108], ["Ga", 0.3333, 0.1667, 0.108], ["Ga", 0.5, 0.5, 0.108], ["Ga", 0.6667, 0.8333, 0.108], ["Ga", 0.5, 0.0, 0.108], ["Ga", 0.6667, 0.3333, 0.108], ["Ga", 0.8333, 0.6667, 0.108], ["Ga", 0.8333, 0.1667, 0.108], ["N", 0.1667, 0.6667, 0.1213], ["N", 0.3333, 1.0, 0.1213], ["N", 0.1667, 0.1667, 0.1213], ["N", 0.3333, 0.5, 0.1213], ["N", 0.5, 0.8333, 0.1213], ["N", 0.5, 0.3333, 0.1213], ["N", 0.6667, 0.6667, 0.1213], ["N", 0.8333, 1.0, 0.1213], ["N", 0.6667, 0.1667, 0.1213], ["N", 0.8333, 0.5, 0.1213], ["N", 0.0, 0.8333, 0.1213], ["N", 1.0, 0.3333, 0.1213], ["Ga", 0.1667, 0.6667, 0.1619], ["Ga", 0.3333, 1.0, 0.1619], ["Ga", 0.1667, 0.1667, 0.1619], ["Ga", 0.3333, 0.5, 0.1619], ["Ga", 0.5, 0.8333, 0.1619], ["Ga", 0.5, 0.3333, 0.1619], ["Ga", 0.6667, 0.6667, 0.1619], ["Ga", 0.8333, 1.0, 0.1619], ["Ga", 0.6667, 0.1667, 0.1619], ["Ga", 0.8333, 0.5, 0.1619], ["Ga", 0.0, 0.8333, 0.1619], ["Ga", 1.0, 0.3333, 0.1619], ["N", 0.0, 0.5, 0.1752], ["N", 0.1667, 0.8333, 0.1752], ["N", 0.0, 0.0, 0.1752], ["N", 0.1667, 0.3333, 0.1752], ["N", 0.3333, 0.6667, 0.1752], ["N", 0.3333, 0.1667, 0.1752], ["N", 0.5, 0.5, 0.1752], ["N", 0.6667, 0.8333, 0.1752], ["N", 0.5, 0.0, 0.1752], ["N", 0.6667, 0.3333, 0.1752], ["N", 0.8333, 0.6667, 0.1752], ["N", 0.8333, 0.1667, 0.1752], ["Ga", 0.0, 0.5, 0.2159], ["Ga", 0.1667, 0.8333, 0.2159], ["Ga", 0.0, 0.0, 0.2159], ["Ga", 0.1667, 0.3333, 0.2159], ["Ga", 0.3333, 0.6667, 0.2159], ["Ga", 0.3333, 0.1667, 0.2159], ["Ga", 0.5, 0.5, 0.2159], ["Ga", 0.6667, 0.8333, 0.2159], ["Ga", 0.5, 0.0, 0.2159], ["Ga", 0.6667, 0.3333, 0.2159], ["Ga", 0.8333, 0.6667, 0.2159], ["Ga", 0.8333, 0.1667, 0.2159], ["N", 0.1667, 0.6667, 0.2292], ["N", 0.3333, 1.0, 0.2292], ["N", 0.1667, 0.1667, 0.2292], ["N", 0.3333, 0.5, 0.2292], ["N", 0.5, 0.8333, 0.2292], ["N", 0.5, 0.3333, 0.2292], ["N", 0.6667, 0.6667, 0.2292], ["N", 0.8333, 1.0, 0.2292], ["N", 0.6667, 0.1667, 0.2292], ["N", 0.8333, 0.5, 0.2292], ["N", 0.0, 0.8333, 0.2292], ["N", 1.0, 0.3333, 0.2292], ["H", 0.3333, 1.0, 0.2504], ["H", 0.1667, 0.1667, 0.2504], ["H", 0.3333, 0.5, 0.2504], ["H", 0.5, 0.8333, 0.2504], ["H", 0.6667, 0.6667, 0.2504], ["H", 0.6667, 0.1667, 0.2504], ["H", 0.8333, 0.5, 0.2504], ["H", 0.0, 0.8333, 0.2504], ["H", 1.0, 0.3333, 0.2504], ["La", 0.625, 0.0825, 0.6457], ["Mg", 0.4926, 0.9657, 0.7704], ["Mg", 0.567, 0.0678, 0.8263], ["O", 0.6831, 0.3425, 0.7941], ["La", 0.4221, 0.2855, 0.8714], ["O", 0.6725, 0.8353, 0.728], ["Mg", 0.4671, 0.2546, 0.8046], ["La", 0.6145, 0.6703, 0.894], ["La", 0.9967, 0.2564, 0.6477], ["Mg", 0.7109, 0.3929, 0.8338], ["O", 0.0116, 0.9779, 0.9599], ["O", 0.3211, 0.8087, 0.7554], ["O", 0.3239, 0.1494, 0.6228], ["O", 0.527, 0.5097, 0.6219], ["O", 0.9993, 0.5013, 0.9589], ["O", 0.0503, 0.7055, 0.8042], ["Mg", 0.1477, 0.9932, 0.6315], ["O", 0.5432, 0.4131, 0.9119], ["O", 0.1781, 0.1338, 0.8932], ["O", 0.3155, 0.6527, 0.964], ["O", 0.8533, 0.9979, 0.9037], ["O", 0.9911, 0.0091, 0.6221], ["O", 0.3449, 0.6469, 0.6209], ["O", 0.018, 0.3758, 0.8001], ["Mg", 0.5118, 0.6652, 0.6382], ["O", 0.2299, 0.4582, 0.7403], ["La", 0.8009, 0.2182, 0.7799], ["O", 0.7083, 0.7762, 0.8542], ["La", 0.8059, 0.0084, 0.8446], ["O", 0.9994, 0.0109, 0.8216], ["O", 0.2807, 0.17, 0.831], ["O", 0.6175, 0.425, 0.6774], ["O", 0.1149, 0.3695, 0.911], ["La", 0.7935, 0.0915, 0.7111], ["La", 0.174, 0.2003, 0.7309], ["O", 0.4276, 0.0519, 0.7984], ["La", 0.1839, 0.9502, 0.801], ["O", 0.5226, 0.0372, 0.9611], ["La", 0.399, 0.3345, 0.6531], ["O", 0.1732, 0.8301, 0.9642], ["Mg", 0.0074, 0.3349, 0.9466], ["La", 0.1827, 0.6056, 0.7854], ["O", 0.6172, 0.4654, 0.7354], ["La", 0.6961, 0.6596, 0.6982], ["O", 0.1973, 0.3277, 0.6238], ["O", 0.1308, 0.713, 0.9101], ["O", 0.0394, 0.6043, 0.7487], ["La", 0.8091, 0.4884, 0.648], ["O", 0.7977, 0.6786, 0.926], ["O", 0.8154, 0.345, 0.7389], ["La", 0.3073, 0.3578, 0.9333], ["La", 0.5389, 0.6222, 0.8244], ["La", 0.8111, 0.5407, 0.7656], ["O", 0.5534, 0.4343, 0.8312], ["La", 0.3478, 0.8475, 0.8821], ["O", 0.3348, 0.5204, 0.7987], ["La", 0.0404, 0.4506, 0.7148], ["O", 0.0481, 0.2494, 0.6968], ["O", 0.6488, 0.9828, 0.7985], ["O", 0.1581, 0.3262, 0.9654], ["O", 0.0585, 0.2688, 0.8556], ["O", 0.1706, 0.6747, 0.6939], ["La", 0.1245, 0.8114, 0.7276], ["O", 0.4444, 0.947, 0.6184], ["La", 0.8386, 0.881, 0.7643], ["La", 0.4428, 0.7894, 0.7114], ["O", 0.3371, 0.2065, 0.7003], ["O", 0.5554, 0.2154, 0.8493], ["La", 0.1632, 0.2715, 0.8085], ["O", 0.8459, 0.1709, 0.9613], ["Mg", 0.5078, 0.1904, 0.9415], ["O", 0.1057, 0.98, 0.7567], ["O", 0.1712, 0.8784, 0.8548], ["O", 0.8004, 0.2939, 0.6782], ["Mg", 0.1713, 0.6723, 0.9475], ["O", 0.8768, 0.5029, 0.8583], ["O", 0.6664, 0.6587, 0.7828], ["O", 0.3355, 0.1773, 0.9585], ["O", 0.4507, 0.9275, 0.6782], ["O", 0.5022, 0.5377, 0.9615], ["O", 0.8186, 0.1574, 0.6182], ["Mg", 0.9743, 0.3858, 0.8411], ["Mg", 0.8466, 0.8766, 0.9381], ["Mg", 0.4933, 0.7125, 0.9504], ["O", 0.4879, 0.6452, 0.6793], ["Mg", 0.026, 0.1807, 0.8939], ["O", 0.6499, 0.306, 0.6226], ["La", 0.8934, 0.5159, 0.9083], ["O", 0.4123, 0.0565, 0.9081], ["O", 0.1608, 0.5796, 0.8509], ["La", 0.1771, 0.9653, 0.9295], ["Mg", 0.6485, 0.5101, 0.945], ["O", 0.1312, 0.822, 0.6208], ["O", 0.7988, 0.0155, 0.6687], ["O", 0.3389, 0.281, 0.7748], ["O", 0.6615, 0.8289, 0.621], ["La", 0.6791, 0.0386, 0.9288], ["La", 0.5857, 0.2661, 0.7135], ["O", 0.5898, 0.0613, 0.7363], ["Mg", 0.6779, 0.1858, 0.8725], ["O", 0.6619, 0.3586, 0.9607], ["La", 0.4501, 0.5037, 0.7573], ["O", 0.9291, 0.1199, 0.7532], ["Mg", 0.8243, 0.8878, 0.6438], ["O", 0.7859, 0.2165, 0.8364], ["O", 0.0059, 0.4904, 0.6258], ["O", 0.3986, 0.5032, 0.873], ["O", 0.8345, 0.7258, 0.6603], ["O", 0.7775, 0.2689, 0.9062], ["O", 0.6834, 0.8497, 0.9607], ["La", 0.2618, 0.7545, 0.6465], ["O", 0.4992, 0.7766, 0.9125], ["Mg", 0.1288, 0.0311, 0.8561], ["Mg", 0.2031, 0.4589, 0.8738], ["Mg", 0.0523, 0.6768, 0.8449], ["O", 0.8852, 0.7391, 0.7332], ["O", 0.5771, 0.9792, 0.863]]}, "definitions": "The barrier for holes is the channel's valence edge less the insulator's, and that for electrons is the insulator's conduction edge less the channel's. By our own rule, the glass's valence edge passes over one filled level for every 20 anions, which in oxides usually puts it 0.2 to 0.7 eV under the highest, and with nitrogen can put it further. Its conduction edge passes over up to as many empty levels that are spread over fewer than ten atoms.", "run_times": ["r²SCAN and HSE06 on the channel's crystal (4 atoms): 11 s on 16 vCPUs (Intel Xeon).", "melt, quench and vibrations of the glass with PET-MAD, 6 runs (99 atoms): 1,630 to 2,164 s each on 4 vCPUs (AMD EPYC).", "r²SCAN relaxation of the glass in the DFT code, 6 runs (99 atoms): 138 to 864 s each on 16 vCPUs (AMD EPYC, Intel Xeon).", "levels of the glass in the DFT code, once with HSE06 and twice with dielectric-dependent PBE0, 6 runs (99 atoms): 284 to 482 s each on 16 vCPUs (AMD EPYC, Intel Xeon).", "melt and quench of the insulator on the channel with PET-MAD, 10 runs (285 atoms): 633 to 2,396 s each on 16 vCPUs (AMD EPYC, Intel Xeon).", "r²SCAN relaxation of the stack in the DFT code, 10 runs (375 atoms): 370 to 866 s each on 16 vCPUs (AMD EPYC, Intel Xeon)."]}